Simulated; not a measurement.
{"fragment": "Ta(CH3)Cl2", "formula": "TaCH3Cl2", "face": "ε-TaN(10-11)", "about": "Part of a network of reactions for the thermal atomic layer deposition of TaN on itself. The slab was cut from the crystal at rev-vdW-DF2's lattice (a = 5.210, c = 2.913 Å), and is 9.2 Å thick, with its lowest 58% of atoms held and N outermost. In rev-vdW-DF2 it had the lowest surface energy of 12 endings with the film's own formula, of 4 low-index faces that aren't polar, each in its smallest cell. In rev-vdW-DF2's tests of this slab with Cl, CO and an adatom, a finer k-mesh than the energies' moved an energy of adsorption by up to 0.02 eV (0.7%), a wider cell (where the site was the same) by 0.006 eV (0.3%), and more held layers by 0.03 eV (1.1%), where the percentages are of those energies' mean size. Vibrations are taken on a rigid slab, so by the reduced mass the stretch of a bond to one of its N, other than H's, can be a quarter or more too low. The film is taken to be this form of the crystal, though it may grow in another, or be amorphous.", "method": "Plane-wave PAW DFT. rev-vdW-DF2 made the structures and vibrations, from starts that learned potentials proposed, and r²SCAN+rVV10, optB88-vdW and RPBE are single points on those structures. optB88-vdW is close kin to rev-vdW-DF2, so their agreement shows little, and RPBE has no dispersion, so it binds large fragments too weakly. A star marks what is adsorbed. Each fragment is alone in its cell on a clean face, where a film that grows is crowded and rough. Energies are electronic, with no zero-point energy unless they say so. The slab is Ta48N48, with its lowest 56 atoms held, in a cell of 1.12 nm² by 25 Å, with a dipole correction. Its k-mesh is 2×2 shifted for structures and 3×3 shifted for energies, which are extrapolated from a Gaussian smearing of 0.2 eV. Each energy had a search for lower electronic states. rev-vdW-DF2's also tested for a magnet, and the other methods have spin only where it found one. Free molecules and solids were relaxed in rev-vdW-DF2 too, in cells and meshes of their own, and each method has one cutoff for them and the slab. Atoms count as bonded within 1.22 times the sum of their covalent radii plus 0.1 Å, and hollows of different stacking aren't told apart. Wavenumbers are with the slab held still, so by the reduced mass the stretch of a bond to one of its atoms is too low, by up to about half where that atom is much the lighter.", "search": "The learned potential PET-MAD relaxed 112 starts, which were made by docking it at random sites. It then tried 64 changes to the lowest. Another learned potential relaxed 144 more starts. DFT relaxed 5 of the proposed structures.", "known_errors": ["Against 9 binding energies of H, O and small molecules on Ru, Rh and Ir, derived from measurements, the mean absolute error was 0.33 eV (29% of the mean size) in rev-vdW-DF2, 0.49 (43%) in r²SCAN+rVV10, 0.33 (29%) in optB88-vdW and 0.29 (25%) in RPBE. In rev-vdW-DF2, all of them were too strong. RPBE's error is mostly that of NH₃ and two alkanes, which it binds too weakly or not at all. In rev-vdW-DF2, 7 differences between them of over 0.2 eV (0.61 on average) were 25% off, and 100% had the right sign. So rev-vdW-DF2 missed our pass mark (0.2 eV and 25%, with differences under 50% off and 85% right in sign). Trends between faces are barely tested. No measured case had a halogen, a precursor or a large ligand, or was on Mo or a compound.", "In all 26 whole reactions that were checked against tabulated enthalpies (of metal halides, carbonyls and RuO₄), all four methods put the way from the gaseous precursor to the film too far uphill, by a mean 1.6 to 1.9 eV a molecule (47% to 57% of the mean size). Their spread doesn't show this error, and how it's shared among the steps is unknown.", "A random 75 early fragments were searched again, about three times as hard and from another seed. In rev-vdW-DF2 that found a state over 0.1 eV lower (3% of a mean formation energy) in 6 of them, by at most 0.8 eV. The larger ones among them had had about 50 to 65 starts on PET-MAD, where later ones have 112."], "first_starts_that_became_something_else_on_PET-MAD": {"Ta(CH3)Cl* + Cl*": 12, "TaCl2* + CH3*": 2}, "formation_energy_eV": {"reaction": "Ta(solid) + CH4(g) + 2 HCl(g) → Ta(CH3)Cl2* + 1.5 H2(g)", "rev-vdW-DF2": -3.71, "r²SCAN+rVV10": -4.08, "optB88-vdW": -3.95, "RPBE": -2.52, "range": "1.56 eV, 44% of their mean size (0.37 eV without RPBE)", "signs": "agree"}, "in_rev-vdW-DF2": {"bonded": "Ta to 1 N and 3 Ta; C to 1 Ta; H to 1 Ta; Cl to 1 Ta", "bonds_to_the_slab_Å": {"Ta1–N(s)": [1.99], "Ta1–Ta(s)": [2.72, 2.99, 3.56], "C2–Ta(s)": [2.46], "H5–Ta(s)": [2.11], "Cl6–Ta(s)": [2.58]}, "own_bonds_Å": {"Ta1–C2": 2.22, "C2–H3": 1.11, "C2–H4": 1.1, "C2–H5": 1.16, "Ta1–Cl6": 2.5, "Ta1–Cl7": 2.32}, "bader_charge_e": -0.22, "bader_charges_e": {"Ta1": 1.58, "C2": -0.58, "H3": 0.03, "H4": 0.05, "H5": -0.05, "Cl6": -0.66, "Cl7": -0.59}, "work_function_eV": {"clean": 4.28, "with_it": 4.18}, "d_band_centre_of_the_bonded_atoms_when_clean_eV": 0.88, "largest_move_of_a_slab_atom_Å": 0.16, "wavenumbers_cm-1": "47 50 76 81 95 159 172 189 253 290 302 345 455 565 690 1269 1290 1421 2315 2896 2978", "poses_and_their_eV_above_it_on_the_structures_mesh": [["Ta to 1 N and 3 Ta; C to 1 Ta; H to 1 Ta; Cl to 1 Ta", 0.0], ["Ta to 2 N and 4 Ta; C to 1 Ta; H to 1 Ta; Cl to 1 Ta", 0.01], ["Ta to 2 N and 3 Ta; C to 1 Ta; H to 1 Ta; Cl to 2 Ta", 0.1], ["Ta to 1 N and 3 Ta; Cl to 1 Ta (×2)", 0.19], ["Ta to 2 N and 3 Ta; Cl to 2 Ta; Cl to 1 Ta", 0.35]], "structure_Å": "Ta1 0.00 0.00 1.36; C2 -1.32 -1.71 1.85; H3 -0.76 -2.13 2.71; H4 -2.28 -1.31 2.20; H5 -1.67 -2.70 1.35; Cl6 -1.56 1.92 1.71; Cl7 1.80 0.74 2.62; Ta(s) 0.55 0.40 -1.27; Ta(s) -0.70 2.96 -0.50; Ta(s) -0.78 -2.21 -0.50; N(s) 1.00 -1.22 0.15"}, "run_times": ["a search for a fragment's poses with the learned potential PET-MAD (103 atoms): 729 s on 16 vCPUs (AMD EPYC).", "relaxations with a learned potential, and not DFT (103 atoms): 36 s on one shared H100.", "rev-vdW-DF2 relaxation of a slab, 6 runs (96 to 103 atoms): 72 to 528 s each on 16 vCPUs (AMD EPYC, Intel Xeon).", "rev-vdW-DF2 single point on a slab, with a search for lower electronic states, 4 runs (96 to 103 atoms): 51 to 1,778 s each on 16 vCPUs (AMD EPYC, Intel Xeon).", "r²SCAN+rVV10 single point on a slab, with a search for lower electronic states, 2 runs (96 to 103 atoms): 514 to 644 s each on 16 vCPUs (Intel Xeon).", "optB88-vdW single point on a slab, with a search for lower electronic states, 2 runs (96 to 103 atoms): 78 to 168 s each on 16 vCPUs (AMD EPYC).", "RPBE single point on a slab, with a search for lower electronic states, 2 runs (96 to 103 atoms): 130 to 153 s each on 16 vCPUs (Intel Xeon).", "rev-vdW-DF2 force constants of an adsorbate by finite differences in the DFT code, 2 runs (103 atoms): 587 to 2,263 s each on 16 vCPUs (Intel Xeon)."]}